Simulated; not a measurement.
{"formula": "La8Ir5Ag", "space_group": "I-4", "property": "relaxed structure and formation energy", "method": {"name": "r²SCAN", "program": "our DFT code", "known_error": "On alloys and other crystals with few anions or none in our tests, it missed measured formation enthalpies by 0.05 eV per atom and volumes by 1.5% on average. Its competing phases and elements may have used any of our builds. Put on one zero, their energies agreed within 0.13 meV per atom in nine of ten, but about one magnetic run in fifty ended in another state."}, "notes": ["A learned potential took the relaxation's first steps, and DFT finished it. No distortion of lower symmetry was looked for, except any that an order of spins or orbitals brings, so the crystal may be unstable against one.", "The values with spin–orbit coupling rest on a further run, with no atom moved. All the others leave it out. In our tests on six compounds, our DFT code and VASP differed by 0.01 eV per atom on average in the coupling's effect on the formation energy.", "The hull is built from a list of measured and predicted phases of these elements, in the same method. Most of those were relaxed by a learned potential and then loosely by DFT, which in a few left the potential's cell as it was.", "In our tests the cohesive energies of 22 transition metals missed by 0.4 eV per atom on average, and a compound carries its elements' errors in proportion.", "The states at the Fermi level are averaged over about 0.1 eV.", "A label such as La1 counts that element's sites, in the structure's order.", "The formation energy is relative to double hcp La, fcc Ir and fcc Ag.", "Our list of phases has no other structure of this formula, so none was compared."], "values": {"formation_energy_eV_per_atom": -0.697, "energy_above_hull_meV_per_atom": 9, "cohesive_energy_eV_per_atom": 5.69, "band_gap_eV": 0.0, "states_at_fermi_level_per_eV_per_atom": 0.27, "unenhanced_sommerfeld_coefficient_mJ_per_K2_per_mol_of_atoms": 0.64, "density_g_per_cm3": 9.67, "volume_Å3_per_atom": 26.73, "magnetic_order": "none", "formation_energy_with_spin_orbit_eV_per_atom": -0.664, "band_gap_with_spin_orbit_eV": 0.0, "states_at_fermi_level_with_spin_orbit_per_eV_per_atom": 0.31, "dimensions_of_bonding": 3, "is_polar": false, "nearest_neighbours_Å": {"La–Ir": 2.81, "La–Ag": 3.06}, "neighbours": {"La1": "5 Ir (3 at 2.84 to 2.94 and 2 at 3.36 to 3.61 Å), 1 Ag at 3.46 Å and 4 La at 3.61 to 3.80 Å", "La2": "5 Ir (2 at 2.81 to 2.89 and 3 at 3.36 to 3.39 Å), 1 Ag at 3.06 Å and 4 La at 3.50 to 3.79 Å", "Ir1": "8 La (4 at 2.87 and 4 at 3.39 Å)", "Ir2": "8 La (4 at 2.81 to 2.94 and 4 at 3.36 to 3.61 Å)", "Ag": "8 La (4 at 3.06 and 4 at 3.46 Å)"}, "lowest_mixture_of_other_formulas": [{"formula": "La5Ir3", "space_group": "P4/ncc", "share_of_atoms": 0.381, "formation_energy_eV_per_atom": -0.729, "structure_is_from": "the Materials Project"}, {"formula": "La4Ir3", "space_group": "I-43d", "share_of_atoms": 0.333, "formation_energy_eV_per_atom": -0.76, "structure_is_by_analogy": true}, {"formula": "La2IrAg", "space_group": "P2_1/m", "share_of_atoms": 0.286, "formation_energy_eV_per_atom": -0.613, "structure_is_by_analogy": true}], "energy_above_that_mixture_meV_per_atom": 9}, "structure": {"cell": {"a": 9.156, "c": 8.926}, "sites": [["La", "8g", 0.0555, 0.2999, 0.9257], ["La", "8g", 0.0634, 0.1806, 0.3249], ["Ir", "2a", 0, 0, 0], ["Ir", "8g", 0.1359, 0.2448, 0.6234], ["Ag", "2c", 0, 0.5, 0.25]], "relaxed_in": "r²SCAN", "before_relaxation": {"source": "a calculated one from the Alexandria database", "space_group": "I-4", "cell": {"a": 9.158, "c": 8.962}, "sites": [["La", "8g", 0.0581, 0.302, 0.9271], ["La", "8g", 0.064, 0.1786, 0.3221], ["Ir", "2a", 0, 0, 0], ["Ir", "8g", 0.1347, 0.2458, 0.6231], ["Ag", "2c", 0, 0.5, 0.25]]}}, "notes_on_the_results": {"notes": ["No lower state came from starting with parallel spins."]}, "run_times": {"relaxation_and_ground_state": ["The learned potential PET-MAD, first guess at the structure, which DFT may not use (14 atoms): 9 s on 4 vCPUs (AMD EPYC).", "Our DFT code, r²SCAN single point, 5 runs (14 atoms): from 15 s (96 k-points, light settings) to 63 s (256 k-points) on 4 vCPUs, summing to 2.8 min.", "Our DFT code, r²SCAN relaxation (14 atoms, 96 k-points, 5 steps): 60 s on 4 vCPUs (Intel Xeon).", "Our DFT code, r²SCAN single point with band energies, 2 runs (14 atoms, 108 k-points): 26 s (bands at 6 k-points) and 74 s (bands at 87 k-points) on 4 vCPUs (AMD EPYC 9R45).", "Our DFT code, r²SCAN single point with band energies (14 atoms, 108 k-points, bands at 282 k-points): 6 s on one H100 GPU.", "Our DFT code, r²SCAN single point with density of states (14 atoms, 4×4×4 k-mesh, 8×8×8 k-mesh for the density of states): 55 s on 4 vCPUs (Intel Xeon 6975P-C).", "Our DFT code, r²SCAN+SOC single point with density of states (14 atoms, 4×4×4 k-mesh, 8×8×8 k-mesh for the density of states): 1.9 min on 16 vCPUs (Intel Xeon 6975P-C).", "Together these used 57 vCPU-minutes and 6 s of an H100."]}}